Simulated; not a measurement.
{"formula": "RbSrZnF6", "space_group": "Imma", "property": "altermagnetism and spin splitting", "method": {"name": "r²SCAN", "program": "dft", "known_error": "Its classing of a given order agreed with a second analysis for all 137 antiferromagnets in our tests, and r²SCAN overstated the largest splitting by 40% in the one metal that we set against photoemission (Yang et al., arXiv:2405.12575)."}, "notes": ["These values belong to the calculated collinear order, which may well not be the real one, and another order would have others.", "The remaining notes are on the crystal's structure and ground state.", "r²SCAN can choose the wrong magnetic order, or give one to a crystal that really has none."], "caution": "Some of these results are doubtful; see the notes after them.", "values": {"is_altermagnet": true, "largest_spin_moment_within_a_sphere_μB": 0.28, "wave_type": "d", "mean_splitting_in_the_top_1_eV_of_filled_states_eV": 0.01, "mean_splitting_in_the_bottom_1_eV_of_empty_states_eV": 0.014, "largest_splitting_in_those_filled_states_eV": 0.095, "is_clearly_below_other_sorts_of_order": false, "best_other_order_less_best_altermagnet_meV_per_magnetic_atom": 0.5}, "structure": {"cell": {"a": 7.675, "b": 7.781, "c": 9.874}, "sites": [["Rb", "4e", 0, 0.25, 0.5918], ["Sr", "4a", 0, 0, 0], ["Zn", "4c", 0.25, 0.25, 0.25], ["F", "4e", 0, 0.25, 0.1723], ["F", "4e", 0, 0.25, 0.8665], ["F", "16j", 0.2099, 0.0794, 0.3804]], "relaxed_in": "r²SCAN", "starting_structure": "a calculated one from the Alexandria database"}, "ground_state": {"method": "r²SCAN", "program": "dft", "energy_above_hull_meV_per_atom": 25, "magnetic_order": "antiferromagnetic"}, "notes_on_the_results": {"notes": ["In the calculated order, spins are opposed in all of the Zn–Zn pairs at 3.84 Å. The real crystal's pattern can be another.", "It is an altermagnet, of d-wave type. No translation or inversion takes one spin's atoms to the other's, but a twofold rotation does. So the two spins' bands are split, with a sign that changes across two surfaces through Γ. Of the orders that were searched, the best that isn't an altermagnet lies within 1 meV per Zn of it, which is too close to rank. That compares the best order of each sort on the structure and k-points of the search's rougher runs, and so leaves out what each gains by relaxing. An order that alternates from cell to cell is no altermagnet. For each of the 4 distinct ways to double the cell, the one that is most like this order was also run, with no atom moved from this order's own relaxed structure. The lowest of those, which alternates across the (110) planes, lies 3.9 meV per Zn higher. The energy that is given for the best other order counts the lowest of the doubled cells too.", "The splittings leave out spin–orbit coupling, and are between each band and the same band of the other spin at its k-point. A mean splitting is over a mesh of 251 k-points that is skewed to keep off the planes where symmetry allows no splitting. The largest splitting found in the top 1 eV of the filled states is 0.095 eV, between −0.66 and −0.56 eV from the valence top, at the zone-boundary point k = (0.5, 0, 0.5). Bands are paired in order of energy, which understates a splitting where they cross. Here k is in the reciprocal axes of the conventional cell.", "The remaining notes are on the crystal's structure and ground state.", "Where a spin is spread over several atoms, as here, the gap in r²SCAN was typically about half of HSE06's in our tests."]}, "run_times": {"this_property": ["r²SCAN single point with band energies (18 atoms, 5×5×5 k-mesh, bands at 125 k-points, spin-polarised): 48 s on 16 vCPUs (AMD EPYC).", "r²SCAN single point, 5 runs (spin-polarised): from 12 s to 30 s (both of those: 36 atoms, 32 k-points) on 16 vCPUs (Intel Xeon), summing to 1.8 min.", "Together these used 42 vCPU-minutes."]}}